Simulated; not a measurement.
{"formula": "Y5Ge3O", "space_group": "P6_3/mcm", "property": "surface energy and work function", "of": {"face": "(0 0 0 1)", "termination": "half a plane of Y2O, with Y3Ge3 at 1.57 Å beneath it as cut"}, "method": {"name": "r²SCAN on a slab", "program": "dft", "known_error": "In our r²SCAN tests, work functions were 0.2 eV too low on average and up to 0.7 (37 faces of 16 crystals), and five elements' mean surface energies within 21% of measurement; compounds' are untested."}, "notes": ["The surface stress is rough: in our test on one face of a metal, it went from 0.8 to 1.9 N/m with the mesh and the thickness.", "The cut leaves half of one plane on each side, and a face that ends in a whole plane can have very different values.", "The cut breaks 22.7 Y–Y (3.14 to 3.70 Å), 19.5 Y–Ge (3.02 to 3.44 Å) and 4.9 Y–O (2.50 Å) bonds per nm², for the two new faces together.", "The slab is bare and stoichiometric. A learned potential (PET-OMat) chose its cut and starting positions, from which r²SCAN relaxed it. A reconstruction may have been missed, and no other thickness was tried."], "structure": {"cell": {"a": 8.433, "c": 6.286}, "sites": [["Y", "4d", "1/3", "2/3", 0], ["Y", "6g", 0.2306, 0, 0.25], ["Ge", "6g", 0.6024, 0, 0.25], ["O", "2b", 0, 0, 0]], "relaxed_in": "r²SCAN", "starting_structure": "a guess, made by putting other elements into another crystal's structure, and relaxing or resizing it with learned potentials", "slab": {"atoms": 72, "thickness_A": 12.6, "surface_cell": {"a": 8.43, "b": 14.61, "gamma": 90.0}}}, "values": {"surface_energy_J_per_m2": 1.19, "work_function_eV": 2.62, "tensile_surface_stress_averaged_over_directions_N_per_m": 0.3, "outer_atoms_move_out_from_slab_middle_A": {"Y": 0.09, "O": -0.7}}, "ground_state": {"method": "r²SCAN", "program": "dft", "energy_above_hull_meV_per_atom": 7, "magnetic_order": "none"}, "notes_on_the_results": {"notes": ["Another cut of this face gives 1.26 J/m², as the mean of its two sides."]}, "run_times": {"this_property": ["The learned potential PET-OMat, first guess at the structure, which DFT may not use (18 atoms): 10 s on 4 vCPUs (AMD EPYC).", "The learned potential PET-OMat, screening and relaxations of candidate slabs, 3 runs (at most 112 atoms): from 53 s (1 face) to 4.2 min (12 faces) on 16 vCPUs (AMD EPYC), summing to 6.2 min.", "r²SCAN relaxation in a fixed cell, 4 runs (cell with vacuum): from 32 s (36 atoms, 30 k-points, 4 steps) to 3.9 min (72 atoms, 15 k-points, 7 steps) on 16 vCPUs (AMD EPYC), summing to 7.9 min.", "r²SCAN single point, 8 runs: from 15 s (18 atoms, 539 k-points) to 4.4 min (90 atoms, 24 k-points, cell with vacuum) on 16 vCPUs (AMD EPYC), summing to 12 min.", "Together these used 7.0 vCPU-hours.", "These runs were for 4 cuts of its faces together."]}}